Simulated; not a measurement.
{"formula": "U(C2O4)2·2H2O", "space_group": "C2/c", "property": "refractive index and optical absorption", "method": {"name": "r²SCAN+rVV10 by independent particles, moved to HSE06's gap, without excitons, local fields, phonons or spin–orbit coupling", "program": "dft", "known_error": "We have no test on magnets, and in our tests on 54 other crystals with direct gaps over 1.2 eV, it missed the refractive index measured below the gap by 3% on average."}, "notes": ["Spin–orbit coupling, which is left out, splits a partly filled f shell, and may change the gap and this spectrum markedly.", "The onsets share the error of HSE06's gap. We have no test on such magnets, and in our tests on four magnetic dioxides of actinides HSE06 missed the measured gap by 0.3 eV on average.", "Coordinates of k are in the reciprocal axes of the conventional cell.", "The remaining notes are on the crystal's structure and ground state.", "A partly filled 5f shell has several states in r²SCAN, and a calculation can end in one that is up to 0.1 eV per atom above the lowest, with another gap and another ranking of the magnetic orders.", "The ground state's moments on uranium are the spins alone, without the orbital moments that spin–orbit coupling brings. The real moments on uranium, and their order, may be quite different, or they may vanish.", "r²SCAN puts the filled 5f levels of uranium too high and the empty ones too low, so the real gap may be much wider than r²SCAN's, as it was by 1.5 to 2 eV in our tests of three dioxides.", "With spin–orbit coupling a gap in r²SCAN+rVV10 is usually too narrow, so it needn't be nearer the real one than the gap without.", "r²SCAN+rVV10 can choose the wrong magnetic order, or give one to a crystal that really has none."], "caution": "Some of these results are doubtful; see the notes after them.", "structure": {"cell": {"a": 9.986, "b": 8.456, "c": 9.539, "beta": 89.85}, "sites": [["U", "4e", 0, 0.2458, 0.25], ["H", "8f", 0.2117, 0.1332, 0.7699], ["H", "8f", 0.2055, 0.2559, 0.6443], ["C", "8f", 0.0531, 0.4558, 0.5418], ["C", "8f", 0.067, 0.0337, 0.9749], ["O", "8f", 0.0912, 0.325, 0.4952], ["O", "8f", 0.0938, 0.4773, 0.1508], ["O", "8f", 0.1063, 0.0139, 0.3564], ["O", "8f", 0.1252, 0.1278, 0.0545], ["O", "8f", 0.2462, 0.2732, 0.2711]], "relaxed_in": "r²SCAN+rVV10", "starting_structure": "a measured one from the Crystallography Open Database"}, "values": {"refractive_index_at_long_wavelengths": 1.68, "electronic_permittivity": 2.83, "refractive_index_at_589_nm": 1.71, "refractive_index_at_589_nm_by_polarisation": {"nearly perpendicular to the bc plane": 1.59, "along b": 1.74, "at 4° from c": 1.78}, "birefringence_at_long_wavelengths": 0.174, "birefringence_at_589_nm": 0.191, "abbe_number": 33, "onset_of_direct_absorption_at_1_per_μm_eV": 3.17, "onset_above_band_gap_eV": 0.01, "onset_of_direct_absorption_at_10_per_μm_eV": 5.81, "direct_absorption_at_589_nm_per_μm": 0, "efficiency_of_an_ideal_solar_cell_0.5_μm_thick_by_direct_absorption_percent": 2.1}, "ground_state": {"method": "r²SCAN+rVV10", "program": "dft", "energy_above_hull_meV_per_atom": 60, "magnetic_order": "ferromagnetic", "kind_of_order_is_decided_in_this_method": false}, "notes_on_the_results": {"notes": ["Every transition is moved up by 2.24 eV, which makes the least direct gap 3.17 eV, as in HSE06. That is also its band gap.", "The transition across r²SCAN+rVV10's least direct gap, at the zone-boundary point k = (1, 0, 0), is weak: its Kane energy 2|p|²/m is 0.01 eV, as a mean over polarisations. No transition at that point up to 3.0 eV higher has a mean Kane energy of 1 eV.", "Some polarisation reaches 1 per μm at 3.17 eV, but from 3.93 to 4.19 eV none does, and only at 5.33 eV do they all. The first polarisation lies along b and the last at 7° from a, 90° apart. In between, the strongest absorption falls back to 0.00 per μm, at 4.08 eV.", "Up to 10 eV, the mean ε₂, smoothed, has peaks of 0.37 at 4.7 eV, 2.4 at 7.6 eV and 2.0 at 8.2 eV.", "Sunlight (AM1.5G) offers 1.2 mA/cm² above the band gap of 3.17 eV, of which a film 500 nm thick on a mirror, with no reflection at its front, absorbs 0.8. With only the radiative loss of a perfect absorber with that gap, a film's efficiency would be 2.1%. That is as uncertain as the absorption near the edge.", "The shift exceeds the gap that it corrects, so the strength of the absorption near the edge is uncertain. Where that absorption is strong, the index is uncertain too, even at long wavelengths. In a magnet one shift for all transitions is crude, and those within an ion's own shell, which colour many such crystals, are missing. Local fields would lower the index and the absorption most for light polarised perpendicular to its layers. In our tests on four layered semiconductors, that index less the one within the layers was 0.2 to 0.6 too high, so a large birefringence may be half the real one, and a small one many times too small or of the wrong sign. With uranium, spin–orbit coupling could lower the edge by anything from almost nothing to about 1.2 eV, depending on which states form it. If p, d or f levels of uranium form a band edge, spin–orbit coupling mixes them, which can brighten a weak or forbidden transition, though not one that parity forbids, and can shrink the spread between polarisations. r²SCAN+rVV10 misplaces the f levels of uranium, so the transitions from or to them are unreliable.", "A weaker band lies below the main absorption, and the onset at 1 per μm may be either's.", "The remaining notes are on the crystal's structure and ground state.", "The magnetic order is undecided, since the lowest states are too close to rank with confidence.", "The gap depends on the order: in r²SCAN+rVV10 and on the same k-points, another state, with opposed spins and no net moment, has a gap that is 0.13 eV wider."]}, "run_times": {"this_property": ["HSE06 single point with band energies (38 atoms, 30 k-points, bands at 4 k-points, spin-polarised): 21 min on 16 vCPUs (AMD EPYC).", "HSE06 single point with band energies (38 atoms, 30 k-points, bands at 4 k-points, spin-polarised): 8.3 min on 32 vCPUs (AMD EPYC).", "PBEsol+U single point, 2 runs (38 atoms, 8 k-points, spin-polarised): 19 to 56 s each on 4 vCPUs (AMD EPYC).", "PBEsol+U search for the lowest filling of the orbitals (38 atoms, 8 k-points, spin-polarised, light settings): 2.6 min on 4 vCPUs (AMD EPYC).", "r²SCAN+rVV10 single point with independent-particle optics, 2 runs (38 atoms, 100 k-points, spin-polarised): 2.6 min (1 k-point for the optics, 71 empty bands) and 19 min (120 empty bands) on 16 vCPUs (AMD EPYC).", "Together these used 16 vCPU-hours."]}}